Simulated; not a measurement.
{"formula": "CuSn", "space_group": "P6_3/mmc", "property": "pair of antisites", "of": {"defect": "Cu and Sn on each other's sites", "charge": 0}, "method": {"name": "r²SCAN supercell, relaxed in a fixed cell", "program": "dft", "known_error": "It wasn't checked against measurement; in seven tests a larger cell changed it by up to 0.34 eV, and may change it by more where the two atoms aren't neighbours or leave their sites."}, "notes": ["Two nearby atoms of unlike elements, from among Cu and Sn, were exchanged in a supercell of 48 atoms that repeats every 9.7 Å, and all atoms were relaxed in the fixed cell.", "The values leave out spin–orbit coupling.", "The remaining notes are on the crystal's structure and ground state.", "r²SCAN puts grey tin, the reference for Sn, about 0.1 eV per atom too far below white tin, the metal (against the real difference in Mehl et al., arXiv:2010.07168). So a metal's formation energy can be about 0.1 eV too high for each Sn atom, as our fit to measured intermetallics also finds, with a wide scatter. That changes its energy above the hull only where elemental Sn is a competing phase."], "values": {"energy_to_exchange_two_nearby_atoms_eV": 2.06}, "structure": {"cell": {"a": 4.135, "c": 5.021}, "sites": [["Cu", "2a", 0, 0, 0], ["Sn", "2c", "1/3", "2/3", 0.25]], "relaxed_in": "r²SCAN", "starting_structure": "a calculated one from the Materials Project"}, "ground_state": {"method": "r²SCAN", "program": "dft", "energy_above_hull_meV_per_atom": 11, "magnetic_order": "none"}, "notes_on_the_results": {"notes": ["The cheapest pair that stays exchanged is Cu–Sn (4.94 Å), whose exchange takes 2.06 eV.", "The mean distance to the atoms that were nearest to each site goes from 2.65 to 2.85 Å with Sn on Cu's site (2 Cu and 6 Sn, which end at 2.55 to 2.98 Å) and from 2.70 to 2.64 Å with Cu on Sn's site (6 Cu). The only distance that shortens by 0.4 Å or more, to under 3.6 Å, is Cu–Sn, from 3.46 to 3.02 Å.", "A learned potential (PET-OMat) gave DFT its first guesses, and found no other low minimum by pushing the atoms around this pair, leaving aside any in which it goes back. Also relaxed: Cu–Sn (4.46 Å), 0.03 eV higher. Cu–Sn (2.70 Å) doesn't count, since on relaxing one of the two atoms goes back to its own site."]}, "run_times": {"this_property": ["The learned potential PET-OMat, relaxations of a supercell with an antisite pair, 2 runs (48 atoms): 29 s (1 defect position) and 44 s (2 defect positions) on 16 vCPUs (AMD EPYC).", "r²SCAN relaxation in a fixed cell, 4 runs (48 atoms, 3×3×3 k-mesh): from 96 s (4 steps) to 3.8 min (12 steps) on 16 vCPUs (AMD EPYC), summing to 8.8 min.", "r²SCAN single point, 8 runs (48 atoms): from 2.1 min (3×3×3 k-mesh, spin-polarised) to 4.3 min (160 k-points) on 16 vCPUs (AMD EPYC), summing to 22 min.", "r²SCAN single point, 2 runs (4 atoms): 7 s (324 k-points) and 22 s (1,920 k-points) on 4 vCPUs (AMD EPYC).", "Together these used 8.7 vCPU-hours.", "Its runs, timed or not, include those on the perfect crystal."]}}